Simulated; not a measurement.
{"formula": "GaAl3N4", "space_group": "P-43m", "property": "point defect", "of": {"defect": "interstitial Al"}, "method": {"name": "r²SCAN supercell at one k-point, searched from several starting structures in PBEsol, corrected for its size, and set against HSE06's band edges", "program": "VASP 6.6.1, with our DFT code for the band edges and the permittivity, and pydefect 0.10.1 for the correction", "known_error": "This sort of defect wasn't checked systematically, but donors' levels deeper than 0.1 eV were 0.4 eV from measured ones on average, and anion vacancies' 0.6 eV; formation energies were 0.5 eV off for Schottky and Frenkel pairs, nearly all in halides, and a like calculation of neutral oxygen vacancies was 0.8 eV off."}, "notes": ["Aligned by the mean electrostatic potential, HSE06's valence-band top lies 0.65 eV below r²SCAN's, and its conduction-band bottom 0.01 eV below r²SCAN's, whose gap is 4.00 eV with the supercell's settings. Unless it is said below, a deep level stays put while those edges move, so its depth changes by that edge's shift.", "The remaining notes are on the crystal's structure and ground state.", "The gap in r²SCAN is typically 20 to 30% too narrow, by our tests."], "caution": "Some of these results are doubtful; see the notes after them.", "values": {"host_band_gap_eV": 4.63, "stable_charges": null, "transition_levels": [{"charges": "+3/+2", "above_valence_band_eV": null, "below_conduction_band_eV": null}], "formation_energy_with_fermi_level_at_valence_band_top_eV": {"+3": -1.12, "+2": null}, "formation_energy_with_fermi_level_in_mid_gap_eV": 5.83, "growth_for_these_energies": {"favours_the_defect": "most", "chemical_potentials_from_elements_at_0_K_eV": {"Al": -1.96}, "in_equilibrium_with": ["the phases into which the crystal would decompose, in its place", "elemental Ga", "solid AlN from the Materials Project"]}, "opposite_growth": {"chemical_potentials_from_elements_at_0_K_eV": {"Al": -2.23}, "in_equilibrium_with": ["the phases into which the crystal would decompose, in its place", "N₂ gas at 1000 K and 1 bar", "solid GaN from the Materials Project"], "adds_to_formation_energy_eV": 0.28}, "unpaired_electrons": {"+3": 0, "+2": 1}}, "structure": {"cell": {"a": 4.401}, "sites": [["Ga", "1a", 0, 0, 0], ["Al", "3c", 0, 0.5, 0.5], ["N", "4e", 0.2555, 0.2555, 0.2555]], "relaxed_in": "r²SCAN", "starting_structure": "a calculated one from the Open Quantum Materials Database"}, "ground_state": {"method": "r²SCAN", "program": "our DFT code", "energy_above_hull_meV_per_atom": 20, "magnetic_order": "none"}, "notes_on_the_results": {"notes": ["Charges from +3 to −1 were calculated, in a supercell of 72 atoms whose images lie 9.8 Å apart. There, at one mean-value k-point, away from Γ, VASP relaxed 14 defect structures with PBEsol, and then, with r²SCAN, the best at each charge that the defect held. A relaxation stops, often at its first step in the second functional, once it is predicted to gain under 4 meV more in the first or 8 meV in the second, and that gain is counted. One that runs out of steps may have up to 50 meV left. The size correction (after Kumagai and Oba) uses a static permittivity of 8.4.", "The charges' crossing (+3/0) lies 3.79 eV above the valence-band top.", "At a charge of +3, it has 4 N at 1.83 Å. At a charge of 0, with one unpaired electron and 31% of the atoms' spin on one Ga, it has 4 N at 1.80 to 1.85 Å, and one Ga atom has moved 0.7 Å away from it. At a charge of −1, it has 4 N at 1.82 Å, and 2 Ga atoms have moved 0.7 Å away from it. At a charge of +2 the defect has the localised electron. 33% of its orbital is on one Ga, with 45% in all on three N nearby. The Ga's 4 bonds to N, of 1.86 to 2.10 Å, lengthen by between 0.01 and 0.35 Å.", "These energies put the crystal 20 meV per atom above its competing phases of other formulas, which is within the functional's error, so it is taken as level with them, which narrows the chemical potentials' range or fixes them. From its element at 0 K, whatever else that would form, it costs 1.96 eV less.", "The following capture's numbers are only for information, and aren't settled, since the energy of one of its two charges isn't. At a charge of +2 the defect can capture a hole from the valence-band top, which frees 2.99 eV. The atoms then move, by 2.6 amu^½ Å in mass-weighted distance, and give 1.50 eV to phonons, so the emission peaks at 1.49 eV. Of that relaxation, 0.14 eV is the correction for the cell's size, mostly for the ions' polarisation beyond it. The motion and its forces are only those within the cell. By the forces that set off that motion, the phonons' mean energy is 60 meV, and so the Huang–Rhys factor is 25. That makes the band 0.71 eV wide at half its height in the cold, and 0.78 eV at 300 K. The two states' parabolas cross 0.37 eV up, which is the classical barrier to capture without light. Any error in HSE06's gap passes into these energies.", "At a charge of +2 the electron is loosely trapped. In our tests such ones came out up to 1.1 eV deeper than in HSE06, so that charge's energy and levels aren't settled. The closed shell at a charge of +1 came out unstable beside a stable open one, from whose structure it wasn't started. So a lower form or spin of it may have been missed, and its energy and levels aren't settled. Whether a charge more negative than +2 is stable isn't known, since that turns on an energy that this method can't give.", "These numbers aren't settled, and are only for information. The charges that came out stable are +3, +2, 0 and −1. With the Fermi level at the valence-band top, the formation energy came out at 1.87 eV at a charge of +2, 6.41 eV at +1, 10.24 eV at 0 and 14.61 eV at −1. A localised carrier's energy is from an orbital of the distorted cell without it, and moves with its band edge from r²SCAN to HSE06. Counted from the valence-band top, the runs put the level (+3/+2) at 2.99 eV, the level (+2/0) at 4.19 eV and the level (0/−1) at 4.37 eV.", "N₂ is taken as no richer than at 1000 K and 1 bar, and all else is at 0 K. With the Fermi level less than 0.37 eV above the valence-band top its energy is below zero, so it would form until it had pushed the Fermi level back.", "The size correction reaches 3.0 eV, so the energy at a charge of +3 is less sure. Each charge's spin was chosen in PBEsol, at a k-point that splits degenerate levels, so a higher one may be the true one. Only its likeliest places were calculated, so a lower one may have been missed. Only the nearest neighbours are listed, so longer bonds may be left out. HSE06 often makes so wide a gap too narrow, by a few tenths of an eV or, in the widest, by over 2 eV, so levels may lie further from one edge or both than is given, and one just inside the true gap may be missed. The edges' error also passes into the formation energies of charged states, and of those with a shallow or localised carrier.", "The remaining notes are on the crystal's structure and ground state.", "Another structure of this formula, one from Alexandria in space group Pmn2_1, lies 18 meV per atom below the crystal."]}, "run_times": {"this_property": ["Our DFT code, r²SCAN single point (8 atoms, 5×5×5 k-mesh): 5 s on 4 vCPUs (AMD EPYC).", "Our DFT code, HSE06 single point with band energies (8 atoms, 54 k-points, bands at 1 k-point): 8 s on 16 vCPUs (AMD EPYC).", "Our DFT code, r²SCAN single point with band energies (8 atoms, 256 k-points, bands at 4 k-points): 6 s on 4 vCPUs (AMD EPYC).", "Our DFT code, r²SCAN DFPT Γ-point phonons, permittivity and Born charges with their ground state (8 atoms, 5×5×5 k-mesh, further k-points of its own for the field's response): 20 s on 4 vCPUs (AMD EPYC).", "pydefect, finite-size charge corrections, 19 runs: 2 to 5 s each on 4 vCPUs (Intel Xeon), summing to 61 s.", "Its runs, timed or not, include those on the perfect crystal, and any on an element, but not those behind its hull of competing phases."]}}